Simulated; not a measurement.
{"formula": "Sc2IrAl3", "space_group": "P6_3/mmc", "property": "Bader charges", "method": {"name": "r²SCAN, with Bader's analysis of the density", "program": "our DFT code", "known_error": "In our tests on over 100 crystals, our DFT code's and VASP's mean charges of an element differed by 0.01 e in the median, and by about 0.3 e at most, in perchlorates, where our DFT code's match a calculation with all the electrons."}, "notes": ["A Bader charge is not an oxidation state: in a salt it's usually smaller, and in an alloy it also counts how the atoms share the space.", "Our own script averages the atoms' charges, and gives any maximum of the density on a bond between two like atoms of a non-metal or metalloid to those atoms.", "Electrons between the atoms, as in an electride, count as an atom's unless the density has a maximum there.", "The values leave out spin–orbit coupling."], "caution": "The crystal's structure or ground state is in some doubt; see the notes after the results.", "structure": {"cell": {"a": 5.286, "c": 8.45}, "sites": [["Sc", "4f", "1/3", "2/3", 0.0564], ["Ir", "2a", 0, 0, 0], ["Al", "6h", 0.8339, 0.6678, 0.25]], "relaxed_in": "r²SCAN", "starting_structure": "a calculated one from the Open Quantum Materials Database"}, "values": {"mean_charges_e": {"Sc": 1.49, "Ir": -4.6, "Al": 0.54}, "mean_basin_volumes_Å3": {"Sc": 11.8, "Ir": 37.5, "Al": 13.7}}, "ground_state": {"method": "r²SCAN", "program": "our DFT code", "energy_above_hull_meV_per_atom": 0, "magnetic_order": "ferromagnetic", "kind_of_order_is_decided_in_this_method": false}, "notes_on_the_results": {"notes": ["The remaining notes are on the crystal's structure and ground state.", "The magnetic order is undecided, since the lowest states are too close to rank with confidence. DFT often gives a metal weak moments that the real one lacks, so this one's may not be real."]}, "run_times": {"this_property": ["Our DFT code, r²SCAN single point with Bader charges (12 atoms, 600 k-points, spin-polarised): 24 s on 16 vCPUs (AMD EPYC)."]}}